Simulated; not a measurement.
{"formula": "Cd2PbSb2", "space_group": "P-3m1", "property": "refractive index and optical absorption", "method": {"name": "r²SCAN+rVV10 by independent particles, moved to HSE06's gap, without excitons, local fields, phonons or spin–orbit coupling", "program": "dft", "known_error": "In our test on PbTe, whose gap spin–orbit coupling nearly closes, this method falsely made it a solar cell of 28% efficiency."}, "notes": ["If p, d or f levels of Pb and Sb form a band edge, spin–orbit coupling mixes them, which can brighten a weak or forbidden transition, though not one that parity forbids, and can shrink the spread between polarisations.", "Coordinates of k are in the reciprocal axes of the conventional cell.", "The remaining notes are on the crystal's structure and ground state.", "Without spin–orbit coupling, the gap in r²SCAN+rVV10 of a compound of Pb, Bi or Po can be far wider than the real one, as it is in PbTe and Bi₂Te₃.", "With spin–orbit coupling a gap in r²SCAN+rVV10 is usually too narrow, so it needn't be nearer the real one than the gap without."], "caution": "Some of these results are doubtful; see the notes after them.", "structure": {"cell": {"a": 4.699, "c": 7.617}, "sites": [["Cd", "2d", "1/3", "2/3", 0.3729], ["Pb", "1a", 0, 0, 0], ["Sb", "2d", "1/3", "2/3", 0.763]], "relaxed_in": "r²SCAN+rVV10", "starting_structure": "a guess, made by putting other elements into another crystal's structure, and relaxing or resizing it with learned potentials"}, "values": {"refractive_index_at_long_wavelengths": 5.82, "electronic_permittivity": 33.9, "refractive_index_at_589_nm": 5.76, "refractive_index_at_589_nm_by_polarisation": {"across c": 4.94, "along c": 7.18}, "birefringence_at_long_wavelengths": 0.821, "birefringence_at_589_nm": 2.24, "abbe_number": null, "onset_of_direct_absorption_at_1_per_μm_eV": 0.81, "onset_above_band_gap_eV": 0.49, "onset_of_direct_absorption_at_10_per_μm_eV": 1.08, "direct_absorption_at_589_nm_per_μm": 140, "efficiency_of_an_ideal_solar_cell_0.5_μm_thick_by_direct_absorption_percent": 4.7}, "ground_state": {"method": "r²SCAN+rVV10", "program": "dft", "energy_above_hull_meV_per_atom": 0, "magnetic_order": "none"}, "notes_on_the_results": {"notes": ["Spin–orbit coupling takes much of HSE06's least direct gap, so this spectrum, which lacks it, may be far from the real one.", "Every transition is moved up by 0.14 eV, which makes the least direct gap 0.61 eV, as in HSE06. The band gap in HSE06 is 0.33 eV, and without phonons nothing is absorbed between the two.", "The transition across r²SCAN+rVV10's least direct gap, at a point near k = (0, 0, 0.21), is weak: its Kane energy 2|p|²/m is 0.05 eV, as a mean over polarisations (0.00 across c and 0.14 along c). The first transition at that point whose mean Kane energy is 1 eV or more lies 0.28 eV higher.", "Some polarisation reaches 1 per μm at 0.80 eV, and at 1.03 eV all of them do, a spread of 0.22 eV. By axis, it is first reached at 0.80 eV across c and 1.03 eV along c.", "Up to 8 eV, the mean ε₂, smoothed by 0.1 eV, has peaks of 54 at 1.4 eV, 63 at 2.1 eV and 7.7 at 5.0 eV.", "Light of 589 nm lies above the direct gap, so the index there is the real part of a complex one, which we haven't tested and which can change fast with the wavelength. The mean index doesn't rise from 656 nm to 486, where it is 6.41 and 2.94, so it has no Abbe number.", "Sunlight (AM1.5G) offers 68.5 mA/cm² above the band gap of 0.33 eV, of which a film 500 nm thick on a mirror, with no reflection at its front, absorbs 55.1 by direct transitions. With only the radiative loss of a perfect absorber with that gap, a film's efficiency would be 4.7%.", "Spin–orbit coupling, which is left out, narrows the least direct gap by 0.37 eV, and may move the onsets by as much. A solar cell's efficiency could be far from this one.", "Spin–orbit coupling may invert these bands, which would make this spectrum's edge false.", "The onsets share the error of HSE06's gap. In our tests on 27 semiconductors to which it gave under 1 eV, HSE06 missed the measured gap by 0.2 eV on average."]}, "run_times": {"this_property": ["HSE06 single point with band energies, 3 runs (5 atoms, 144 k-points): from 34 s (bands at 8 k-points) to 35 s (bands at 9 k-points) on 16 vCPUs (Intel Xeon), summing to 1.7 min.", "r²SCAN+rVV10 single point with independent-particle optics (5 atoms, 288 k-points, 69 bands, k·p interpolation between the k-points): 39 s on 4 vCPUs (Intel Xeon).", "r²SCAN+rVV10 single point with independent-particle optics (5 atoms, 288 k-points, 1 k-point for the optics, 8 empty bands): 21 s on 4 vCPUs (Intel Xeon).", "Together these used 32 vCPU-minutes."]}}